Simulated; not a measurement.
{"formula": "Ca2HfSnN4", "space_group": "P2/m", "property": "refractive index and optical absorption", "method": {"name": "r²SCAN by independent particles, moved to HSE06's gap, without excitons, local fields, phonons or spin–orbit coupling", "program": "dft", "known_error": "In our tests on 54 crystals with direct gaps over 1.2 eV, it missed the refractive index measured below the gap by 3% on average, while Abbe numbers were about a quarter too high, and absorption near the edge was often only half the measured."}, "notes": ["The onsets share the error of HSE06's gap. In our tests on 150 semiconductors to which it gave 1 to 4 eV, HSE06 missed the measured gap by 0.3 eV on average, and was up to about 1 eV too narrow in ionic ones.", "The remaining notes are on the crystal's structure and ground state.", "The gap in r²SCAN is typically 20 to 30% too narrow, by our tests."], "structure": {"cell": {"a": 5.728, "b": 3.281, "c": 5.915, "beta": 109.63}, "sites": [["Ca", "1a", 0, 0, 0], ["Ca", "1e", 0.5, 0.5, 0], ["Hf", "1f", 0, 0.5, 0.5], ["Sn", "1g", 0.5, 0, 0.5], ["N", "2m", 0.2302, 0, 0.719], ["N", "2n", 0.2607, 0.5, 0.2854]], "relaxed_in": "r²SCAN", "starting_structure": "a calculated one from the Alexandria database"}, "values": {"refractive_index_at_long_wavelengths": 2.59, "electronic_permittivity": 6.69, "refractive_index_at_589_nm": 2.78, "refractive_index_at_589_nm_by_polarisation": {"at 3° from c": 2.62, "nearly perpendicular to the bc plane": 2.83, "along b": 2.89}, "birefringence_at_long_wavelengths": 0.188, "birefringence_at_589_nm": 0.276, "abbe_number": null, "onset_of_direct_absorption_at_1_per_μm_eV": 2.48, "onset_above_band_gap_eV": 0.22, "onset_of_direct_absorption_at_10_per_μm_eV": 3.05, "direct_absorption_at_589_nm_per_μm": 0, "efficiency_of_an_ideal_solar_cell_0.5_μm_thick_by_direct_absorption_percent": 11.6}, "ground_state": {"method": "r²SCAN", "program": "dft", "energy_above_hull_meV_per_atom": 46, "magnetic_order": "none"}, "notes_on_the_results": {"notes": ["Every transition is moved up by 0.68 eV, which makes the least direct gap 2.41 eV, as in HSE06. The band gap in HSE06 is 2.26 eV, and without phonons nothing is absorbed between the two.", "The transition across r²SCAN's least direct gap, at Γ, is weak: its Kane energy 2|p|²/m is 0.72 eV, as a mean over polarisations. The first transition at that point whose mean Kane energy is 1 eV or more lies 0.04 eV higher.", "Some polarisation reaches 1 per μm at 2.44 eV, and at 2.76 eV all of them do, a spread of 0.32 eV. The first polarisation lies along b and the last at 25° from c, 90° apart.", "Up to 9 eV, the mean ε₂, smoothed, has peaks of 5.8 at 4.2 eV, 6.8 at 5.3 eV and 9.0 at 8.3 eV.", "The mean index rises by 0.2479 from 656 to 486 nm, for an Abbe number of 7.2, which doesn't count, since the crystal absorbs at or near those wavelengths.", "Sunlight (AM1.5G) offers 9.6 mA/cm² above the band gap of 2.26 eV, of which a film 500 nm thick on a mirror, with no reflection at its front, absorbs 6.5 by direct transitions. With only the radiative loss of a perfect absorber with that gap, a film's efficiency would be 11.6%."]}, "run_times": {"this_property": ["HSE06 single point with band energies (8 atoms, 96 k-points, bands at 2 k-points): 17 s on 16 vCPUs (AMD EPYC).", "r²SCAN single point with independent-particle optics, 2 runs (8 atoms, 144 k-points): 20 s (1 k-point for the optics, 27 empty bands) and 5.5 min (39 empty bands) on 4 vCPUs (AMD EPYC).", "Together these used 28 vCPU-minutes."]}}